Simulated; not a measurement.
{"material": "amorphous Sb₁₉Si₁₂Se₄₁Te₂₈", "nominal_atomic_percent": {"Sb": 19.0, "Se": 41.0, "Si": 12.0, "Te": 28.0}, "how_its_cells_were_made": "A learned potential (a NEP) cooled 6 melts of about 100 atoms (starting temperature 1200 K) at 0.7 K/ps, under 0.3 GPa, and another, PET-MAD, annealed them. VASP, in r²SCAN+rVV10 without spin, then relaxed each glass's atoms and volume at 0 K. The melts were cooled under a load, which was chosen to bring six trial glasses near their measured densities. So fast a quench leaves more disorder than a real glass has, and the composition may really crystallise or unmix.", "cell": "Number 2 of 6. One cell's values scatter about the glass's.", "atoms_in_the_cell": {"Sb": 20, "Se": 42, "Si": 12, "Te": 29}, "structure": {"method": "A learned potential's quench, last relaxed in r²SCAN+rVV10 by our DFT code.", "cubic_cell_side_angstrom": 14.901, "positions_angstrom": {"Sb": [[0.72, 7.16, 6.09], [7.05, 5.03, 5.73], [4.45, 7.66, 12.01], [11.82, 9.56, 8.86], [9.01, 8.78, 4.06], [9.41, 11.16, 0.89], [12.39, 13.57, 8.36], [4.67, 0.89, 9.39], [3.12, 4.58, 10.11], [2.02, 13.34, 7.56], [3.31, 0.18, 14.77], [8.61, 11.33, 7.66], [14.4, 7.1, 2.41], [5.79, 11.55, 12.35], [10.18, 7.25, 13.95], [5.23, 14.43, 5.4], [4.78, 9.44, 2.76], [14.74, 0.85, 14.06], [5.04, 5.44, 2.43], [2.15, 11.13, 0.88]], "Se": [[5.59, 12.4, 14.88], [13.72, 2.19, 11.79], [6.52, 10.58, 9.13], [9.27, 1.85, 7.41], [6.84, 1.57, 4.94], [8.66, 5.3, 13.03], [3.93, 13.27, 10.06], [0.61, 5.41, 3.97], [0.82, 2.08, 4.89], [6.88, 10.38, 4.83], [5.34, 0.76, 13.11], [4.03, 11.77, 6.7], [3.42, 11.62, 3.15], [10.58, 7.83, 11.29], [7.68, 6.17, 9.52], [7.82, 0.34, 1.12], [8.37, 8.86, 1.54], [7.78, 2.49, 10.81], [2.17, 2.52, 14.13], [3.94, 0.52, 3.18], [11.31, 13.99, 0.75], [13.17, 2.72, 2.22], [1.05, 13.19, 5.1], [9.97, 2.37, 3.96], [11.27, 10.4, 14.05], [9.66, 9.0, 7.22], [5.13, 4.53, 11.82], [12.7, 14.71, 4.48], [7.46, 6.05, 3.34], [1.57, 14.04, 13.09], [6.81, 14.07, 7.86], [12.61, 3.32, 6.04], [5.21, 3.77, 8.27], [0.75, 14.82, 1.75], [8.57, 13.75, 12.94], [5.92, 3.17, 1.46], [10.64, 0.49, 10.4], [10.37, 2.11, 13.79], [3.38, 0.77, 7.06], [9.62, 5.5, 6.28], [4.25, 4.1, 4.5], [14.52, 0.44, 7.79]], "Si": [[0.41, 1.96, 2.64], [5.26, 2.28, 3.45], [10.33, 3.37, 6.02], [12.21, 2.05, 4.18], [6.54, 4.26, 10.04], [6.73, 14.27, 14.22], [5.35, 12.42, 8.46], [9.59, 0.1, 14.6], [11.81, 1.14, 12.29], [9.44, 5.91, 10.99], [9.71, 2.43, 9.58], [14.7, 0.13, 5.55]], "Te": [[14.46, 6.02, 9.73], [3.29, 10.3, 12.36], [13.14, 6.77, 7.44], [13.3, 9.36, 0.34], [1.97, 6.32, 12.53], [14.16, 13.16, 10.58], [10.67, 5.26, 1.46], [2.22, 1.96, 10.52], [1.1, 9.78, 7.84], [7.42, 9.25, 12.85], [10.32, 11.73, 9.94], [12.5, 13.7, 13.25], [3.38, 8.06, 8.73], [13.26, 11.22, 6.99], [11.74, 6.85, 3.5], [1.06, 8.35, 10.36], [7.16, 12.5, 3.36], [12.53, 5.7, 14.36], [6.06, 7.62, 6.63], [10.89, 11.03, 3.41], [11.2, 4.37, 10.02], [13.58, 10.6, 11.34], [9.58, 13.29, 4.39], [2.44, 8.34, 1.32], [14.57, 9.11, 4.38], [14.31, 11.6, 1.63], [3.93, 7.73, 4.87], [5.68, 7.91, 14.53], [1.73, 3.82, 1.46]]}}, "density": {"method": "The volume that VASP's r²SCAN+rVV10 gave after the learned potential's quench.", "known_error": "It was about 4% under the measured density in 32 chalcogenide glasses and films.", "g_per_cm3": 4.91}, "thermal_conductivity": {"method": "Calculated by the harmonic theory of Allen and Feldman, in r²SCAN+rVV10 without spin, by our plane-wave PAW DFT code. That relaxed the cell's atoms again at its volume, to 0.003 eV/Å, and found its force constants by perturbation theory, at 300 eV and Γ. They were interpolated to 4×4×4 wavevectors, with the long-ranged forces of the Born charges. A mode's diffusivity sums its couplings to the others by the heat flux, and we gave that sum's delta function a Gaussian's standard deviation of 0.34 meV, which is four spacings of the lower half of the modes. The modes have Bose–Einstein statistics, and the structure is frozen at every temperature. Anharmonicity, the long free paths of sound waves, any electrons' heat and a film's interfaces are left out.", "known_error": "It usually reads low, and it failed its check on changes. For about 35 chalcogenide glasses and films at room temperature, it gave a median of about 0.75 of the measured value, and 0.6 to 1.15 for eight in ten. Most bulk selenides read about 0.7, as did Ge₂Sb₂Te₅, the best-measured film, while one laboratory's films and two Te-rich glasses mostly read high. It followed the changes among bulk Ge–Ga–Se glasses, but among like tellurides it did worse than assuming none. Other temperatures are unchecked, and many such glasses soften or crystallise below 600 K.", "at_300_k_w_per_m_k": 0.142, "along_x_y_and_z_at_300_k_w_per_m_k": [0.171, 0.12, 0.134], "by_temperature_w_per_m_k": {"100 K": 0.129, "150 K": 0.136, "200 K": 0.139, "250 K": 0.141, "300 K": 0.142, "400 K": 0.143, "500 K": 0.143, "600 K": 0.143}}, "dielectric_response": {"method": "Perturbation theory in r²SCAN+rVV10 by our DFT code, on one shifted k-point, with the ions' part from the harmonic modes at Γ. One soft mode can dominate that part in a cell.", "known_error": "These weren't checked against measurements, and defect levels in a quenched cell's gap can inflate them. In 99 chalcogenide cells the electronic constant was a median 6% above that of a method in VASP, and the static one 9%. In this cell, the program warned that the k-points may be too few for this response.", "electronic_dielectric_constant": 10.1, "static_dielectric_constant": 21.6, "mean_born_charges_e": {"Sb": 3.32, "Se": -1.84, "Si": 2.49, "Te": -0.65}}, "run_times": ["r²SCAN+rVV10 relaxation, perturbation theory with a field and Allen–Feldman sums in our DFT code (103 atoms): 2,732 s on 16 vCPUs (AMD EPYC)."]}